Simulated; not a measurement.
{"formula": "Eu2GeO4(CO3)", "space_group": "P-1", "property": "magnetic ground state among collinear orders", "method": {"name": "r²SCAN", "program": "dft", "known_error": "On compounds whose moments are Eu's in our tests, it told rightly whether a magnet has a net moment or is an antiferromagnet in 40 of 65, gave a net moment to 25 of the 51 antiferromagnets, and gave moments to all 6 that have no magnetic order. Its competing phases and elements may have used any of our builds. Put on one zero, their energies agreed within 0.13 meV per atom in nine of ten, but about one magnetic run in fifty ended in another state."}, "notes": ["The moments are spins alone, and a site's is that within a sphere whose radius is about 0.4 of its atom's shortest bond.", "A label such as Eu1 counts that element's sites, in the structure's order.", "r²SCAN puts Eu's filled 4f levels too high, which narrows the gap of a compound of divalent Eu or closes it, and its volume can be 5% too small. It also binds trivalent Eu too weakly, by about 0.6 eV for each Eu atom beyond its usual error, in our test against measurement.", "Beside the open 4f shell of trivalent Ce, Eu or Yb, the gap in r²SCAN usually opens at the 4f levels, and was 4 to 8 times too narrow in our tests on five oxides."], "caution": "Some of these results are doubtful; see the notes after them.", "values": {"magnetic_order": "ferromagnetic", "kind_of_order_is_decided_in_this_method": true, "net_moment_μB_per_formula_unit": 12.0, "magnetisation_T": 1.01, "site_moments_μB": {"Eu1": 5.96, "Eu2": 5.98, "O1": -0.05, "O2": -0.03, "O3": -0.05, "O5": -0.04, "O6": -0.04}, "list_of_orders": [{"order": "parallel spins", "energy_meV_per_magnetic_atom": 0}, {"order": "spins opposed in none of the Eu2–Eu2 pairs at 3.62 Å, none of the Eu1–Eu1 pairs at 3.73 Å, all of the Eu1–Eu2 pairs at 3.99 Å and none at 4.73 Å", "energy_meV_per_magnetic_atom": 1.3}, {"order": "spins opposed in all of the Eu2–Eu2 pairs at 3.62 Å, none of the Eu1–Eu1 pairs at 3.73 Å, all of the Eu1–Eu2 pairs at 3.99 Å and all at 4.73 Å", "energy_meV_per_magnetic_atom": 1.6}]}, "structure": {"cell": {"a": 6.675, "b": 6.78, "c": 6.877, "alpha": 97.43, "beta": 115.93, "gamma": 92.08}, "sites": [["Eu", "2i", 0.2431, 0.3277, 0.3163], ["Eu", "2i", 0.2522, 0.0873, 0.7996], ["Ge", "2i", 0.2379, 0.8401, 0.2577], ["C", "2i", 0.3027, 0.5918, 0.7709], ["O", "2i", 0.0317, 0.2514, 0.9431], ["O", "2i", 0.1602, 0.7185, 0.7571], ["O", "2i", 0.1628, 0.0251, 0.4168], ["O", "2i", 0.2302, 0.4102, 0.67], ["O", "2i", 0.3778, 0.6612, 0.4092], ["O", "2i", 0.3913, 0.9828, 0.1639], ["O", "2i", 0.4878, 0.3538, 0.1215]], "relaxed_in": "r²SCAN", "starting_structure": "a guess, made by putting other elements into another crystal's structure, and relaxing or resizing it with learned potentials"}, "ground_state": {"method": "r²SCAN", "program": "dft", "energy_above_hull_meV_per_atom": 0}, "notes_on_the_results": {"notes": ["By their coarse meshes of k-points, the list's energies can be several meV off.", "Its Eu has a moment of about 6 μB, which marks it as trivalent, or nearly so. The real trivalent ion has no moment in its ground state, since its orbital moment, which is left out here, cancels its spin. r²SCAN also puts its one empty majority-spin 4f level at or just above the Fermi level, which closes any real gap or makes it far too narrow.", "This is the lowest state found from 34 collinear starts. The list's distances and energies, per Eu, are from rougher runs with fewer k-points, on the structure relaxed from parallel spins. With the full k-points, and relaxed only where that promised a gain, the best other state lies 1.3 meV per Eu higher. The list leaves out further states, from +1.7 up."]}}